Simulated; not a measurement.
{"formula": "Rb2KInBr6", "space_group": "P2_1/c", "property": "relaxed structure and formation energy", "method": {"name": "r²SCAN+rVV10", "program": "dft"}, "notes": ["A learned potential took the relaxation's first steps, and DFT finished it. No distortion of lower symmetry was looked for, except any that an order of spins or orbitals brings, so the crystal may be unstable against one.", "The hull is built from a list of measured and predicted phases of these elements, in the same method. Most of those were relaxed by a learned potential and then loosely by DFT, which in a few left the potential's cell as it was.", "A label such as Br1 counts that element's sites, in the structure's order.", "The formation energy is relative to bcc Rb, bcc K, fcc In and solid Br₂.", "The gap of a halide in r²SCAN+rVV10 is typically 25 to 35% too narrow, by our tests."], "caution": "Some of these results are doubtful; see the notes after them.", "structure": {"cell": {"a": 7.614, "b": 8.257, "c": 13.519, "beta": 124.03}, "sites": [["Rb", "4e", 0.2218, 0.0841, 0.7539], ["K", "2a", 0, 0, 0], ["In", "2d", 0.5, 0, 0.5], ["Br", "4e", 0.1594, 0.1687, 0.4536], ["Br", "4e", 0.2864, 0.7179, 0.4511], ["Br", "4e", 0.3692, 0.0214, 0.271]], "relaxed_in": "r²SCAN+rVV10", "before_relaxation": {"source": "a calculated one from the Alexandria database", "space_group": "P2_1/c", "cell": {"a": 7.999, "b": 8.387, "c": 13.933, "beta": 124.85}, "sites": [["Rb", "4e", 0.2249, 0.0727, 0.7497], ["K", "2a", 0, 0, 0], ["In", "2d", 0.5, 0, 0.5], ["Br", "4e", 0.1746, 0.1779, 0.4509], ["Br", "4e", 0.2727, 0.7271, 0.4438], ["Br", "4e", 0.3779, 0.0301, 0.2742]]}}, "values": {"formation_energy_eV_per_atom": -1.623, "energy_above_hull_meV_per_atom": 11, "cohesive_energy_eV_per_atom": 3.03, "band_gap_eV": 3.38, "gap_is_direct": false, "least_direct_gap_eV": 3.47, "density_g_per_cm3": 3.79, "volume_Å3_per_atom": 35.22, "magnetic_order": "none", "dimensions_of_bonding": 3, "is_polar": false, "nearest_neighbours_Å": {"In–Br": 2.68, "K–Br": 3.13, "Rb–Br": 3.4}, "neighbours": {"Rb": "8 Br at 3.40 to 3.88 Å [1 more Br at 4.41 Å]", "K": "6 Br (2 at 3.13, 2 at 3.17 and 2 at 3.19 Å) [KBr₆ octahedron, angles 86 to 94°]", "In": "6 Br (2 at 2.68, 2 at 2.69 and 2 at 2.70 Å) [InBr₆ octahedron]", "Br1": "1 In at 2.69 Å, 1 K at 3.19 Å and 3 Rb (1 at 3.40, 1 at 3.62 and 1 at 3.88 Å)", "Br2": "1 In at 2.70 Å, 1 K at 3.17 Å and 3 Rb (1 at 3.48, 1 at 3.65 and 1 at 3.80 Å)", "Br3": "1 In at 2.68 Å, 1 K at 3.13 Å and 2 Rb at 3.41 and 3.43 Å"}, "lowest_mixture_of_other_formulas": [{"formula": "Rb3InBr6", "space_group": "Pnma", "share_of_atoms": 0.667, "formation_energy_eV_per_atom": -1.648, "structure_is_by_analogy": true}, {"formula": "K3InBr6", "space_group": "P2_1/c", "share_of_atoms": 0.333, "formation_energy_eV_per_atom": -1.605, "structure_is_from": "Alexandria"}], "energy_above_that_mixture_meV_per_atom": 11}, "notes_on_the_results": {"notes": ["Learned potentials relaxed some other structures of this formula and put them higher, and DFT didn't calculate them, so one may still be lower.", "No moments survive from a start with parallel spins.", "The band gap is indirect, from the zone-boundary point k = (0, 0.5, 0.5) to Γ. The least direct gap lies at Γ. Here k is in the reciprocal axes of the conventional cell."], "on_the_method": {"known_error": "On compounds with a large volume per atom in our tests, it missed measured formation enthalpies by 0.06 eV per atom and volumes by 1.7% on average. Its competing phases and elements may have used any of our builds. Put on one zero, their energies agreed within 0.13 meV per atom in nine of ten, but about one magnetic run in fifty ended in another state."}}, "run_times": {"relaxation_and_ground_state": ["The learned potential PET-MAD, first guess at the structure, which DFT may not use (20 atoms): 16 s on 4 vCPUs (AMD EPYC).", "r²SCAN+rVV10 single point (20 atoms, 18 k-points, spin-polarised): 19 s on 16 vCPUs (Intel Xeon).", "r²SCAN+rVV10 relaxation, 2 runs (20 atoms): 18 s (60 k-points, 2 steps) and 21 s (18 k-points, 6 steps) on 16 vCPUs (Intel Xeon).", "r²SCAN+rVV10 single point with band energies, 2 runs (20 atoms, 18 k-points): 25 s (bands at 56 k-points) and 34 s (bands at 35 k-points) on 16 vCPUs (Intel Xeon).", "Together these used 32 vCPU-minutes."]}}